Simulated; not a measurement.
{"formula": "Pd12Au3Sb", "space_group": "P4/mmm", "property": "orbital make-up of the electronic states", "method": {"name": "r²SCAN, with Löwdin's projections of the states", "program": "our DFT code", "known_error": "In our tests on 61 crystals, our DFT code and VASP agreed within 0.05 eV on a centre and 1 point on a share nine times in ten, but another choice of orbitals often changes a share by 10 to 60% of itself, and typically moves a centre by 0.1 eV, or by 0.3 for an early metal's d and 0.7 for a metal's p."}, "notes": ["Our DFT code projects the states on free atoms' orbitals, made orthogonal by Löwdin's method, and our own script averages over energy, so counts and shares are approximate.", "A shell's centre is the mean energy of the middle 80% of its filled states, over all its element's atoms, and its marks are the means around their 10% and 90% points. Its count includes its share of the bonds, so a formally empty shell has one too.", "Energies are from the Fermi level, and states are counted down to −12 eV, or −17 for Sb 5s and Sb 5p. A shell may have gaps between its marks, so its centre is a mean and needn't be a level. Weight in a distant band can pull a mark far out, and the centre too.", "Densities of states are of both spins, and are converged to about 5%, except beside narrow peaks and in dips. Those at the Fermi level are averaged over about 0.1 eV, so beside a steep edge they take in its tail.", "The rest of the states lies in shells that aren't named, such as most elements' outer s, or in no orbital, as between the atoms. Most metals' empty p shells aren't projected on, so their neighbours' counts and shares take in part of that weight.", "These states are calculated without spin–orbit coupling, which would split Au 5d and Sb 5p."], "caution": "The crystal's structure or ground state is in some doubt; see the notes after the results.", "values": {"filled_shells": {"Pd 4d": {"electrons_per_atom": 9.3, "centre_eV": -2.39, "lower_mark_eV": -4.7, "upper_mark_eV": -0.5}, "Au 5d": {"electrons_per_atom": 9.7, "centre_eV": -3.97, "lower_mark_eV": -5.3, "upper_mark_eV": -1.2}, "Sb 5s": {"electrons_per_atom": 1.6, "centre_eV": -10.15, "lower_mark_eV": -11.5, "upper_mark_eV": -2.1}, "Sb 5p": {"electrons_per_atom": 3.0, "centre_eV": -4.92, "lower_mark_eV": -6.5, "upper_mark_eV": -1.6}}, "states_at_the_fermi_level_per_eV_per_atom": 0.98, "mean_states_per_eV_per_atom_in_ranges_from_the_fermi_level": {"−1.5 to 0 eV": 1.69, "−0.3 to 0 eV": 1.32, "0 to 0.3 eV": 0.63, "0 to 1.5 eV": 0.36}, "shares_at_the_fermi_level_percent": {"Pd 4d": 83, "Au 5d": 4, "Sb 5p": 2, "Sb 5s": 1, "the rest": 10}, "states_at_the_fermi_level_per_eV_per_atom_of_its_element": {"Pd 4d": 1.08, "Au 5d": 0.22, "Sb 5s": 0.19, "Sb 5p": 0.36}}, "structure": {"cell": {"a": 4.007, "c": 15.634}, "sites": [["Pd", "1a", 0, 0, 0], ["Pd", "1b", 0, 0, 0.5], ["Pd", "2g", 0, 0, 0.2491], ["Pd", "4i", 0, 0.5, 0.1245], ["Pd", "4i", 0, 0.5, 0.376], ["Au", "1c", 0.5, 0.5, 0], ["Au", "2h", 0.5, 0.5, 0.2493], ["Sb", "1d", 0.5, 0.5, 0.5]], "relaxed_in": "r²SCAN", "starting_structure": "a calculated one from the Alexandria database"}, "ground_state": {"method": "r²SCAN", "program": "our DFT code", "energy_above_hull_meV_per_atom": 17, "magnetic_order": "ferromagnetic", "kind_of_order_is_decided_in_this_method": false}, "notes_on_the_results": {"notes": ["Within 1.5 eV of the Fermi level the density of states, per eV and atom and averaged over about 0.1 eV, is highest (2.02) at the lower end of that range. Within 1.5 eV of the Fermi level it is lowest (0.24) at +0.45 eV.", "The remaining notes are on the crystal's structure and ground state.", "The magnetic order is undecided, since the lowest states are too close to rank with confidence. DFT often gives a metal weak moments that the real one lacks, so this one's may not be real."]}, "run_times": {"this_property": ["Our DFT code, r²SCAN single point with density of states, 2 runs (16 atoms, 1,280-point k-mesh for the density of states, spin-polarised): 65 s (243 k-points) and 3.6 min (676 k-points) on 16 vCPUs (AMD EPYC)."]}}